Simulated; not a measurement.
{"formula": "RhPdSb", "space_group": "P4/nmm", "property": "orbital make-up of the electronic states", "method": {"name": "r²SCAN, with Löwdin's projections of the states", "program": "our DFT code", "known_error": "In our tests on 61 crystals, our DFT code and VASP agreed within 0.05 eV on a centre and 1 point on a share nine times in ten, but another choice of orbitals often changes a share by 10 to 60% of itself, and typically moves a centre by 0.1 eV, or by 0.3 for an early metal's d and 0.7 for a metal's p."}, "notes": ["Our DFT code projects the states on free atoms' orbitals, made orthogonal by Löwdin's method, and our own script averages over energy, so counts and shares are approximate.", "A shell's centre is the mean energy of the middle 80% of its filled states, over all its element's atoms, and its marks are the means around their 10% and 90% points. Its count includes its share of the bonds, so a formally empty shell has one too.", "Energies are from the Fermi level, and states are counted down to −12 eV, or −17 for Sb 5s and Sb 5p. A shell may have gaps between its marks, so its centre is a mean and needn't be a level. Weight in a distant band can pull a mark far out, and the centre too.", "Densities of states are of both spins, and are converged to about 5%, except beside narrow peaks and in dips. Those at the Fermi level are averaged over about 0.1 eV, so beside a steep edge they take in its tail.", "The rest of the states lies in shells that aren't named, such as most elements' outer s, or in no orbital, as between the atoms. Most metals' empty p shells aren't projected on, so their neighbours' counts and shares take in part of that weight.", "These states are calculated without spin–orbit coupling, which would split Sb 5p."], "values": {"filled_shells": {"Rh 4d": {"electrons_per_atom": 8.5, "centre_eV": -2.65, "lower_mark_eV": -5.1, "upper_mark_eV": -0.9}, "Pd 4d": {"electrons_per_atom": 9.4, "centre_eV": -2.8, "lower_mark_eV": -4.7, "upper_mark_eV": -1.2}, "Sb 5s": {"electrons_per_atom": 1.6, "centre_eV": -10.23, "lower_mark_eV": -11.2, "upper_mark_eV": -4.0}, "Sb 5p": {"electrons_per_atom": 3.2, "centre_eV": -4.38, "lower_mark_eV": -6.0, "upper_mark_eV": -1.3}}, "states_at_the_fermi_level_per_eV_per_atom": 0.16, "mean_states_per_eV_per_atom_in_ranges_from_the_fermi_level": {"−1.5 to 0 eV": 0.97, "−0.3 to 0 eV": 0.19, "0 to 0.3 eV": 0.16, "0 to 1.5 eV": 0.42}, "shares_at_the_fermi_level_percent": {"Rh 4d": 34, "Pd 4d": 27, "Sb 5p": 27, "Sb 5s": 5, "the rest": 7}, "states_at_the_fermi_level_per_eV_per_atom_of_its_element": {"Rh 4d": 0.16, "Pd 4d": 0.13, "Sb 5s": 0.023, "Sb 5p": 0.13}}, "structure": {"origin_choice": 2, "cell": {"a": 4.029, "c": 6.494}, "sites": [["Rh", "2a", 0.75, 0.25, 0], ["Pd", "2c", 0.25, 0.25, 0.3447], ["Sb", "2c", 0.25, 0.25, 0.7449]], "relaxed_in": "r²SCAN", "starting_structure": "a calculated one from the Open Quantum Materials Database"}, "ground_state": {"method": "r²SCAN", "program": "our DFT code", "energy_above_hull_meV_per_atom": 0, "magnetic_order": "none"}, "notes_on_the_results": {"notes": ["Within 1.5 eV of the Fermi level the density of states, per eV and atom and averaged over about 0.1 eV, is highest (1.99) at −1.15 eV. It stays above half of that from −1.98 to −0.63 eV, which reaches beyond those 1.5 eV. Within 1.5 eV of the Fermi level it is lowest (0.16) at +0.10 eV."]}, "run_times": {"this_property": ["Our DFT code, r²SCAN single point with density of states (6 atoms, 486 k-points, 2,560-point k-mesh for the density of states): 29 s on 4 vCPUs (AMD EPYC)."]}}